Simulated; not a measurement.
{"formula": "BaAsSe3", "space_group": "Pna2_1", "property": "plasma frequency and Fermi velocity", "method": {"name": "r²SCAN+rVV10", "program": "The DFT code and BoltzTraP2 26.3.1", "known_error": "In our tests on 28 metals, its plasma frequencies missed the measured ones by 13% in the median and were mostly too high, most of all in the magnets Fe and FeSn, at 1.7 and 2.6 times the measured."}, "notes": ["BoltzTraP2 interpolated the bands from 3080 irreducible k-points. The sums over the Fermi surface are at 300 K, without spin–orbit coupling. The plasma frequency is Drude's, unscreened. All electrons are taken to have one mean free path λ, which isn't calculated. Correlations that make electrons heavier are left out."], "caution": "Some of these results are doubtful; see the notes after them.", "structure": {"cell": {"a": 8.829, "b": 6.957, "c": 9.608}, "sites": [["Ba", "4a", 0.0899, 0.0527, 0], ["As", "4a", 0.0956, 0.5443, 0.2261], ["Se", "4a", 0.0224, 0.4355, 0.4971], ["Se", "4a", 0.1982, 0.8396, 0.2887], ["Se", "4a", 0.2059, 0.8255, 0.7147]], "relaxed_in": "r²SCAN+rVV10", "starting_structure": "a calculated one from the Alexandria database"}, "values": {"plasma_frequency_eV": 1.59, "rms_fermi_velocity_1e5_m_per_s": 3.49, "resistivity_times_mean_free_path_1e-16_ohm_m2": 75.1, "lowest_plasma_frequency_eV": 0.35, "highest_plasma_frequency_eV": 2.68, "resistivity_times_mean_free_path_along_best_axis_1e-16_ohm_m2": 27.1, "resistivity_times_mean_free_path_along_worst_axis_1e-16_ohm_m2": null}, "ground_state": {"method": "r²SCAN+rVV10", "program": "dft", "energy_above_hull_meV_per_atom": 95, "magnetic_order": "none"}, "notes_on_the_results": {"notes": ["The plasma frequency is 2.68 eV along c, 0.50 along b and 0.35 along a, with a root mean square of 1.59. On their own k-mesh, these sums have 0.23 states per eV and atom at the Fermi level.", "The resistivity times λ is 27.1 × 10⁻¹⁶ Ω m² along c, 468 along b and 1100 along a, with a harmonic mean of 75.1. A product of over 999 isn't given as a value, since it is only rough, and the k-mesh's noise can make it far too low.", "Its free electrons move almost only along one direction. Such a metal often opens a gap by a Peierls distortion, which needs a larger cell or less symmetry than the relaxation allows.", "The remaining notes are on the crystal's structure and ground state.", "Another structure of this formula, one built by analogy with a form of BaPSe₃, in space group P2_1/c, lies 85 meV per atom below the crystal."]}, "run_times": {"this_property": ["r²SCAN+rVV10 single point with band energies, 13 runs (20 atoms, 72 k-points): from 36 s (bands at 30 k-points) to 7.0 min (bands at 1,027 k-points) on 16 vCPUs (Intel Xeon), summing to 48 min.", "BoltzTraP2, band interpolation and Boltzmann transport, 6 runs (20 atoms, 5 bands): from 2 s (72 irreducible k-points) to 62 s (3,080 irreducible k-points) on 4 vCPUs (AMD EPYC), summing to 80 s.", "Together these used 13 vCPU-hours."]}}